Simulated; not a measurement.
{"formula": "Cu2HfSn", "space_group": "P6_3/mmc", "property": "electric field gradients and quadrupole couplings", "method": {"name": "r²SCAN", "program": "dft", "known_error": "In our tests on 74 crystals, 83 quadrupole couplings of various elements lay typically 10% from the measured ones, and within 25% four times in five, though small ones can be far off."}, "notes": ["The gradients are for atoms at rest. Vzz is the tensor's principal value of largest size. A coupling is the size of eQVzz/h, for the isotope's tabulated quadrupole moment Q (Stone, IAEA, INDC(NDS)-0833, 2021).", "Spin–orbit coupling is left out, which can move the gradients at and beside Hf and Sn. In our tests it moved some heavy elements' by next to nothing, and Bi's in Bi₂Se₃ by over half."], "caution": "Some of these results are doubtful; see the notes after them.", "structure": {"cell": {"a": 4.273, "c": 8.384}, "sites": [["Cu", "4f", "1/3", "2/3", 0.6032], ["Hf", "2c", "1/3", "2/3", 0.25], ["Sn", "2a", 0, 0, 0]], "relaxed_in": "r²SCAN", "starting_structure": "a calculated one from the Alexandria database"}, "values": {"sites": {"Cu": {"Vzz_1e21_V_per_m2": -2.02, "asymmetry": 0.0, "Vzz_axis": "along c (towards a neighbouring Cu)", "isotope": "63Cu", "quadrupole_coupling_size_MHz": 10.7, "highest_NQR_line_MHz": 5.37}, "Hf": {"Vzz_1e21_V_per_m2": 0.61, "asymmetry": 0.0, "isotope": "177Hf", "quadrupole_coupling_size_MHz": 50.0, "highest_NQR_line_MHz": 10.7}, "Sn": {"Vzz_1e21_V_per_m2": -3.39, "asymmetry": 0.0}}}, "ground_state": {"method": "r²SCAN", "program": "dft", "energy_above_hull_meV_per_atom": 0, "magnetic_order": "none"}, "notes_on_the_results": {"notes": ["By Löwdin's projections, Cu's d orbitals hold 9.70 electrons, and dxy + dx²−y² − (dxz + dyz)/2 − dz² is 0.00, with z along the axis of Vzz. These counts move charge from anions to cations, so they compare only between sites with like neighbours, and to about 0.03 electron. A positive imbalance makes Vzz more positive, but uneven p orbitals, which aren't counted, often outweigh it.", "At Hf and Sn, a coarser mesh of k-points may change the gradient by up to a quarter, or by 0.04 × 10²¹ V/m² where it is small."]}, "run_times": {"this_property": ["r²SCAN single point with electric field gradients (8 atoms, 3,610 k-points): 13 s on 16 vCPUs (AMD EPYC).", "r²SCAN single point with electric field gradients (8 atoms, 1,800 k-points): 31 s on 4 vCPUs (AMD EPYC).", "r²SCAN single point (8 atoms, 864 k-points): 17 s on 4 vCPUs (AMD EPYC).", "Together these used 6.7 vCPU-minutes."]}}